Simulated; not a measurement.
{"formula": "HgCr2S4", "space_group": "Fd-3m", "property": "band gap", "method": {"name": "HSE06, without phonons or spin–orbit coupling, but for the values that name the coupling", "program": "dft", "known_error": "In our tests on 44 magnetic insulators of 3d metals, HSE06 missed the measured gap, mostly an edge of absorption, by 0.7 eV on average, and was usually too wide."}, "notes": ["The least direct gap is taken within one spin.", "HSE06 can open a false gap in a magnetic chalcogenide, pnictide or intermetallic compound of V, Cr, Fe, Co or Ni that is really a metal, or make a real gap far too wide: in one of our tests three times the measured one.", "That is with the moments along c, and is only an estimate, since a magnet's band edges may be other states in the two methods.", "The remaining notes are on the crystal's structure and ground state.", "r²SCAN can choose the wrong magnetic order, or give one to a crystal that really has none."], "caution": "The crystal's structure or ground state is in some doubt; see the notes after the results.", "values": {"band_gap_eV": 1.01, "gap_type": "between opposite spins", "valence_top_at": "Γ", "conduction_bottom_at": "Γ", "least_direct_gap_eV": 1.17, "least_direct_gap_at": "Γ", "band_gap_with_spin_orbit_eV": 0.98}, "measured": ["Measured: optical gap 1.4 eV (spinel, 298 K)."], "structure": {"origin_choice": 2, "cell": {"a": 10.295}, "sites": [["Hg", "8a", 0.125, 0.125, 0.125], ["Cr", "16d", 0.5, 0.5, 0.5], ["S", "32e", 0.2658, 0.2658, 0.2658]], "relaxed_in": "r²SCAN", "starting_structure": "a calculated one from the Materials Project"}, "ground_state": {"method": "r²SCAN", "program": "dft", "energy_above_hull_meV_per_atom": 0, "band_gap_eV": 0.42, "band_gap_with_spin_orbit_eV": 0.39, "magnetic_order": "ferromagnetic"}, "notes_on_the_results": {"notes": ["The valence top is in the majority spin, and the conduction bottom in the other.", "The gap with spin–orbit coupling is HSE06's, less the 0.03 eV that the coupling takes from the gap in r²SCAN on this structure.", "The coupling changes the ground state's gap, and its direct gaps on average, by so little that the bands are taken not to be inverted by it.", "The remaining notes are on the crystal's structure and ground state.", "The gap depends on the magnetic order: on the k-points of the final runs in r²SCAN, an order with opposed spins at +12.2 meV per Cr has a gap about 0.8 eV wider than the given order's."]}, "run_times": {"this_property": ["HSE06 single point with band energies (14 atoms, 3×3×3 k-mesh, bands at 4 k-points, spin-polarised): 29 s on 16 vCPUs (AMD EPYC)."]}}